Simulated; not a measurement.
{"formula": "Sr3P14", "space_group": "P2_1/c", "property": "doping limits", "method": {"name": "r²SCAN supercells of the charged native defects, at one k-point, corrected for their size, and set against HSE06's band edges", "program": "VASP 6.6.1, with our DFT code for the band edges and the permittivity, and pydefect 0.10.1 for the correction", "known_error": "Where two crystals' limits differed by 0.75 eV or more, the one with the lower value had reached the higher measured carrier density in 26 of 26 p-type pairs, mostly against three oxides, and 36 of 47 n-type ones, and in wide gaps the limits can be too hopeful by 0.7 eV or more."}, "notes": ["A limit is the Fermi level at which the first of these native defects costs nothing, and says nothing of whether a dopant dissolves or is shallow.", "The remaining notes are on the crystal's structure and ground state.", "The gap in r²SCAN is typically 20 to 30% too narrow, by our tests."], "structure": {"cell": {"a": 6.386, "b": 12.804, "c": 11.782, "beta": 122.72}, "sites": [["Sr", "2a", 0, 0, 0], ["Sr", "4e", 0.1954, 0.1578, 0.3872], ["P", "4e", 0.0273, 0.1472, 0.6461], ["P", "4e", 0.2454, 0.2273, 0.1376], ["P", "4e", 0.2526, 0.0021, 0.684], ["P", "4e", 0.2792, 0.0822, 0.859], ["P", "4e", 0.3796, 0.7079, 0.7287], ["P", "4e", 0.3888, 0.6758, 0.5485], ["P", "4e", 0.4266, 0.5516, 0.8186]], "relaxed_in": "r²SCAN", "starting_structure": "a calculated one from the Materials Project"}, "values": {"host_band_gap_eV": 2.54, "p_type_limit_above_valence_band_eV": null, "n_type_limit_below_conduction_band_eV": null, "growth_for_these_limits": "the only one that competing phases leave"}, "ground_state": {"method": "r²SCAN", "program": "our DFT code", "energy_above_hull_meV_per_atom": 3, "magnetic_order": "none"}, "notes_on_the_results": {"notes": ["The limits are from vacancies of Sr and P; the vacancy of a whole P₇ group; interstitial Sr and P; the antisites Sr on P and P on Sr. Of the sites of P, only three were calculated. Net charges are in brackets, with any spin. The elements' usual charges are no guide here, so each is taken with its electrons paired at growing charges of both signs, up to one that is too great for it, and beyond 4 only as far as its ions' full charges lead. One that involves only Sr keeps its usual charge, though. Unpaired electrons are tried where one of those states has a level for them. A listed state needn't be the defect's stable one anywhere in the gap, and at a high charge may include carriers that the host traps beside it. A defect that rebuilds its bonds in a way that wasn't calculated may cost less, which would make a limit too hopeful. No group was calculated as an interstitial. The supercell has 68 atoms, and its images lie 11.8 Å apart. There, at one mean-value k-point, away from Γ, VASP relaxed 112 defect structures with PBEsol, and then, with r²SCAN, each defect's best at each charge that it held. A relaxation stops, often at its first step in the second functional, once it is predicted to gain under 4 meV more in the first or 8 meV in the second, and that gain is counted. One that runs out of steps may have up to 50 meV left. The size correction (after Kumagai and Oba) uses a static permittivity of 12.0 to 15.0 by axis.", "Aligned by the mean electrostatic potential, HSE06's valence-band top lies 0.29 eV below r²SCAN's, and its conduction-band bottom 0.16 eV above r²SCAN's, whose gap is 2.10 eV with the supercell's settings. HSE06 can make a gap this wide too narrow, and both limits too hopeful. In our tests the limits were up to 0.7 eV too hopeful in main-group oxides and nitrides, and the gaps fell shortest in salts, while those of titanates and a tantalate were about right. The chemical potentials are bounded by the crystal's competing phases, calculated in our DFT code with r²SCAN at 0 K. Any lower form of its own formula is ignored. These energies put the crystal 3 meV per atom above its competing phases of other formulas, which is within the functional's error, so it is taken as level with them, which narrows the chemical potentials' range or fixes them.", "p-type limit: not settled, since the whole cell rearranged around one form of the P vacancy (3+), the P₇ vacancy (5+), the P₇ vacancy (7+), one form of Sr on P (5+) and one form of P on Sr (3+), which might pin first. The structures that did settle put it at 0.24 eV or more, counted from the valence-band top into the gap. With the Fermi level at that value, the P₇ vacancy (3+) costs nothing. This is with chemical potentials, counted from the elements at 0 K, of −2.94 eV for Sr and −0.07 eV for P, in equilibrium with solid SrP₇ (structure by analogy) and solid SrP₃ from the Materials Project. The limit depends on how stable solid SrP₇ really is, for which only a predicted structure was used.", "In that growth, with the Fermi level at the valence-band top, the formation energies, in the order in which the donors would pin it, are −0.71 eV for the P₇ vacancy (3+), −0.55 eV for interstitial P (3+), −0.14 eV for interstitial P (2+, spin 1/2), −0.18 eV for Sr on P (3+), 0.03 eV for interstitial P (4+, spin 1/2), 0.06 eV for interstitial Sr (2+), 0.26 eV for Sr on P (5+), 0.54 eV for Sr on P (4+, spin 1/2), 0.44 eV for Sr on P (2+, spin 1/2), 0.57 eV for the P vacancy (2+, spin 1/2), 1.04 eV for P on Sr (3+), 0.39 eV for the P vacancy (+), 0.42 eV for interstitial P (+), 0.91 eV for the P₇ vacancy (2+, spin 1/2), 1.41 eV for the P vacancy (3+), 0.62 eV for P on Sr (+), 1.38 eV for P on Sr (2+, spin 1/2), 1.22 eV for Sr on P (+), 1.27 eV for interstitial Sr (+, spin 1/2) and 2.30 eV for the P₇ vacancy (+). Where a defect costs more at a greater charge, by these energies it never takes that charge with the Fermi level in the gap. Around the P₇ vacancy (3+), its 3 nearest Sr (at first 3.60 to 3.89 Å away) move by 0.3 to 0.8 Å outwards, counted from where the group's middle was.", "n-type limit: not settled, since the whole cell rearranged around one form of the P vacancy (3−) and one form of P on Sr (5−), which might pin first. The structures that did settle put it at 0.44 eV or more, counted from the conduction-band bottom into the gap. With the Fermi level at that value, the Sr vacancy (2−) costs nothing. This is in the same growth. The limit depends on how stable solid SrP₇ really is, for which only a predicted structure was used.", "In that growth, with the Fermi level at the conduction-band bottom, the formation energies, in the order in which the acceptors would pin it, are −0.88 eV for the Sr vacancy (2−), −0.17 eV for the P vacancy (3−), 0.00 eV for interstitial P (3−), 0.16 eV for P on Sr (3−), 0.42 eV for P on Sr (5−), 0.10 eV for interstitial P (−), 0.42 eV for P on Sr (4−, spin 1/2), 0.25 eV for the P vacancy (2−, spin 1/2), 0.66 eV for interstitial P (4−, spin 1/2), 0.51 eV for P on Sr (2−, spin 1/2), 0.96 eV for Sr on P (3−), 0.39 eV for the P vacancy (−), 0.89 eV for interstitial P (2−, spin 1/2), 0.59 eV for P on Sr (−), 1.39 eV for Sr on P (2−, spin 1/2), 1.09 eV for the Sr vacancy (−, spin 1/2) and 1.41 eV for Sr on P (−). Where a defect costs more at a greater charge, by these energies it never takes that charge with the Fermi level in the gap. For the P₇ vacancy (−) and the P₇ vacancy (3−) there is only a rough estimate from PBEsol, by which each would pin the Fermi level later. Around the Sr vacancy (2−), its 10 nearest P (at first 3.16 to 3.74 Å away) move by up to 0.2 Å outwards and 0.1 Å inwards.", "A hole or an electron in a wide orbital that is made of a band's own states is taken to move with that band's edge from r²SCAN to HSE06. The formation energies above include that change, which is 0.29 eV for the P vacancy (2+, spin 1/2), 0.29 eV for interstitial P (4+, spin 1/2), 0.29 eV for the Sr vacancy (−, spin 1/2) and 0.16 eV for interstitial P (4−, spin 1/2)."]}, "run_times": {"this_property": ["Our DFT code, r²SCAN single point (34 atoms, 12 k-points): 18 s on 4 vCPUs (AMD EPYC).", "Our DFT code, HSE06 single point with band energies (34 atoms, 12 k-points, bands at 6 k-points): 5.8 min on 32 vCPUs (AMD EPYC).", "Our DFT code, r²SCAN single point with band energies (34 atoms, 45 k-points, bands at 4 k-points): 15 s on 16 vCPUs (AMD EPYC).", "Our DFT code, r²SCAN DFPT Γ-point phonons, permittivity and Born charges with their ground state (34 atoms, 24 k-points, further k-points of its own for the field's response): 5.3 min on 16 vCPUs (Intel Xeon).", "pydefect, finite-size charge corrections, 149 runs: 2 to 3 s each on 4 vCPUs, summing to 5.5 min.", "Our DFT code, r²SCAN DFPT permittivity and Born charges with their ground state (34 atoms, 24 k-points, further k-points of its own for the field's response): 2.6 min on 16 vCPUs (AMD EPYC).", "Our DFT code, RPA@r²SCAN dielectric matrix at one q-point with its ground state (34 atoms, 2 k-points, 3,382 empty bands, 100 eV screening cutoff): 5.5 min on 16 vCPUs (AMD EPYC).", "Our DFT code, DD-RSH-CAM single point (34 atoms, 12 k-points): 3.0 min on 32 vCPUs (AMD EPYC).", "Our DFT code, DD-RSH-CAM's screened stand-in single point with band energies (34 atoms, 12 k-points, bands at 6 k-points): 6.6 min on 32 vCPUs (AMD EPYC).", "Its runs, timed or not, include those on the perfect crystal, and any on an element, but not those behind its hull of competing phases."]}}